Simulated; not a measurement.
{"formula": "Zr2RhAu", "space_group": "Amm2", "property": "relaxed structure and formation energy", "method": {"name": "r²SCAN", "program": "our DFT code", "known_error": "On alloys and other crystals with few anions or none in our tests, it missed measured formation enthalpies by 0.05 eV per atom and volumes by 1.5% on average. Its competing phases and elements may have used any of our builds. Put on one zero, their energies agreed within 0.13 meV per atom in nine of ten, but about one magnetic run in fifty ended in another state."}, "notes": ["A learned potential took the relaxation's first steps, and DFT finished it. No distortion of lower symmetry was looked for, except any that an order of spins or orbitals brings, so the crystal may be unstable against one.", "The values with spin–orbit coupling rest on a further run, with no atom moved. All the others leave it out. In our tests on six compounds, our DFT code and VASP differed by 0.01 eV per atom on average in the coupling's effect on the formation energy.", "The hull is built from a list of measured and predicted phases of these elements, in the same method. Most of those were relaxed by a learned potential and then loosely by DFT, which in a few left the potential's cell as it was.", "In our tests the cohesive energies of 22 transition metals missed by 0.4 eV per atom on average, and a compound carries its elements' errors in proportion.", "The states at the Fermi level are averaged over about 0.1 eV.", "A label such as Zr1 counts that element's sites, in the structure's order.", "The formation energy is relative to ω-Zr (lower in r²SCAN than its usual form), fcc Rh and fcc Au.", "Our list of phases has no other structure of this formula, so none was compared."], "values": {"formation_energy_eV_per_atom": -0.732, "energy_above_hull_meV_per_atom": 6, "cohesive_energy_eV_per_atom": 5.79, "band_gap_eV": 0.0, "states_at_fermi_level_per_eV_per_atom": 0.66, "unenhanced_sommerfeld_coefficient_mJ_per_K2_per_mol_of_atoms": 1.55, "density_g_per_cm3": 10.39, "volume_Å3_per_atom": 19.27, "magnetic_order": "none", "formation_energy_with_spin_orbit_eV_per_atom": -0.762, "band_gap_with_spin_orbit_eV": 0.0, "states_at_fermi_level_with_spin_orbit_per_eV_per_atom": 0.63, "dimensions_of_bonding": 3, "is_polar": true, "nearest_neighbours_Å": {"Zr–Rh": 2.67, "Zr–Au": 2.83}, "neighbours": {"Zr1": "3 Rh (1 at 2.67 and 2 at 3.07 Å), 4 Au at 2.83 Å and 6 Zr (2 at 3.40 and 4 at 3.53 Å)", "Zr2": "4 Rh at 2.79 Å, 3 Au (1 at 2.85 and 2 at 2.92 Å) and 6 Zr (2 at 3.40 and 4 at 3.53 Å)", "Rh": "7 Zr (1 at 2.67, 4 at 2.79 and 2 at 3.07 Å) and 2 Au at 2.89 Å", "Au": "7 Zr (4 at 2.83, 1 at 2.85 and 2 at 2.92 Å) and 2 Rh at 2.89 Å"}, "shortest_distances_of_other_pairs_Å": {"Rh–Rh": 3.4, "Au–Au": 3.4}, "lowest_mixture_of_other_formulas": [{"formula": "Zr4Rh3Au", "space_group": "Imm2", "share_of_atoms": 0.667, "formation_energy_eV_per_atom": -0.806, "structure_is_by_analogy": true}, {"formula": "ZrAu", "space_group": "P4/nmm", "share_of_atoms": 0.333, "formation_energy_eV_per_atom": -0.599, "structure_is_by_analogy": true}], "energy_above_that_mixture_meV_per_atom": 6}, "structure": {"cell": {"a": 4.335, "b": 3.403, "c": 10.448}, "sites": [["Zr", "2a", 0, 0, 0], ["Zr", "2b", 0.5, 0, 0.2884], ["Rh", "2a", 0, 0, 0.7445], ["Au", "2b", 0.5, 0, 0.5613]], "relaxed_in": "r²SCAN", "before_relaxation": {"source": "a calculated one from the Alexandria database", "space_group": "Amm2", "cell": {"a": 4.407, "b": 3.393, "c": 10.486}, "sites": [["Zr", "2a", 0, 0, 0], ["Zr", "2b", 0.5, 0, 0.2914], ["Rh", "2a", 0, 0, 0.7448], ["Au", "2b", 0.5, 0, 0.5636]]}}, "notes_on_the_results": {"notes": ["No lower state came from starting with parallel or opposed spins."]}, "run_times": {"relaxation_and_ground_state": ["The learned potential PET-MAD, first guess at the structure, which DFT may not use (4 atoms): 14 s on 4 vCPUs (Intel Xeon).", "Our DFT code, r²SCAN single point, 9 runs: from 8 s (4 atoms, 420 k-points, light settings) to 23 s (8 atoms, 210 k-points, spin-polarised, light settings) on 4 vCPUs (AMD EPYC), summing to 2.0 min.", "Our DFT code, r²SCAN single point, 2 runs (8 atoms, 240 k-points, spin-polarised, light settings): 13 s each on 16 vCPUs.", "Our DFT code, r²SCAN relaxation (4 atoms, 480 k-points, 6 steps): 25 s on 4 vCPUs (AMD EPYC).", "Our DFT code, r²SCAN relaxation (4 atoms, 3,000 k-points, 6 steps): 25 s on 16 vCPUs (AMD EPYC).", "Our DFT code, r²SCAN single point with band energies (4 atoms, 576 k-points, bands at 446 k-points): 19 s on 4 vCPUs (AMD EPYC).", "Our DFT code, r²SCAN single point with density of states (4 atoms, 1,944 k-points): 35 s on 4 vCPUs (AMD EPYC).", "Our DFT code, r²SCAN+SOC single point with density of states (4 atoms, 1,944 k-points): 31 s on 16 vCPUs (AMD EPYC).", "Together these used 36 vCPU-minutes."]}}